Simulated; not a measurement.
{"formula": "AgMnO4", "space_group": "P2_1/c", "property": "orbital make-up of the electronic states", "method": {"name": "r²SCAN, with Löwdin's projections of the states", "program": "our DFT code", "known_error": "In our tests on 61 crystals, our DFT code and VASP agreed within 0.05 eV on a centre and 1 point on a share nine times in ten, but another choice of orbitals often changes a share by 10 to 60% of itself, and typically moves a centre by 0.1 eV, or by 0.3 for an early metal's d and 0.7 for a metal's p."}, "notes": ["Our DFT code projects the states on free atoms' orbitals, made orthogonal by Löwdin's method, and our own script averages over energy, so counts and shares are approximate.", "A shell's centre is the mean energy of the middle 80% of its filled states, over all its element's atoms, and its marks are the means around their 10% and 90% points. Its count includes its share of the bonds, so a formally empty shell has one too.", "What a shell has below the lowest energy that is counted, as in the 2s bands of N, O and F, is left out, so its count can be short.", "Energies are from the valence-band top, and states are counted down to −12 eV. A shell may have gaps between its marks, so its centre is a mean and needn't be a level. Weight in a distant band can pull a mark far out, and the centre too.", "The shares of the highest filled and the lowest empty state are means over any states that are degenerate with them. Those within 0.3 eV can differ, since a flatter band nearby can outweigh that state.", "The rest of the states lies in shells that aren't named, such as most elements' outer s, or in no orbital, as between the atoms. Most metals' empty p shells aren't projected on, so their neighbours' counts and shares take in part of that weight.", "The remaining notes are on the crystal's structure and ground state.", "r²SCAN puts Cu's and Ag's filled d levels too high, so such a compound's gap is typically 0.8 to 1.5 eV too narrow, and can close."], "values": {"filled_shells": {"Ag 4d": {"electrons_per_atom": 9.6, "centre_eV": -2.07, "lower_mark_eV": -4.4, "upper_mark_eV": -0.7}, "Mn 3d": {"electrons_per_atom": 4.8, "centre_eV": -5.3, "lower_mark_eV": -6.1, "upper_mark_eV": -2.3}, "O 2p": {"electrons_per_atom": 4.7, "centre_eV": -3.66, "lower_mark_eV": -5.9, "upper_mark_eV": -1.2}}, "shares_within_0.3_eV_of_the_valence_band_top_percent": {"O 2p": 48, "Ag 4d": 42, "Mn 3d": 7, "the rest": 2}, "shares_within_0.3_eV_of_the_conduction_band_bottom_percent": {"Mn 3d": 49, "O 2p": 43, "Ag 4d": 3, "the rest": 5}, "shares_of_the_highest_filled_state_percent": {"O 2p": 51, "Ag 4d": 43, "Mn 3d": 5, "the rest": 1}, "shares_of_the_lowest_empty_state_percent": {"Mn 3d": 52, "O 2p": 38, "Ag 4d": 1, "the rest": 9}}, "structure": {"cell": {"a": 5.568, "b": 8.269, "c": 8.687, "beta": 126.11}, "sites": [["Ag", "4e", 0.0986, 0.0395, 0.343], ["Mn", "4e", 0.3915, 0.6884, 0.6532], ["O", "4e", 0.1973, 0.646, 0.0892], ["O", "4e", 0.23, 0.5612, 0.4826], ["O", "4e", 0.2818, 0.2264, 0.788], ["O", "4e", 0.4212, 0.6152, 0.8369]], "relaxed_in": "r²SCAN", "starting_structure": "a measured one from the Crystallography Open Database"}, "ground_state": {"method": "r²SCAN", "program": "our DFT code", "energy_above_hull_meV_per_atom": 75, "magnetic_order": "none"}, "run_times": {"this_property": ["Our DFT code, r²SCAN single point with density of states (24 atoms, 96 k-points, 560-point k-mesh for the density of states): 48 s on 16 vCPUs (AMD EPYC)."]}}